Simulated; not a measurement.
{"formula": "MgGa2Se4", "space_group": "I-4", "property": "Raman spectrum", "method": {"name": "harmonic modes at Γ, from force constants by displacements in r²SCAN+rVV10, and Born charges and Raman tensors by perturbation theory in r²SCAN, with Placzek's formula for a powder's areas at 532 nm and 300 K, off resonance", "program": "The DFT code, with our own scripts for the modes, their symmetries and their areas", "known_error": "In our tests on 40 insulators, half of 110 measured Raman lines were met within 1.4%, and nine in ten within 7%; the line of largest area was the one that is measured strongest in 8 of 10 crystals (whose spectra we took from memory), and no efficiency was set against a measured one."}, "notes": ["Strongest means of largest area. Widths aren't calculated, and a narrow line may stand taller.", "Only a few kinds of bond are examined in naming a mode's motion, so it may also stretch others.", "Stability away from Γ wasn't calculated.", "The remaining notes are on the crystal's structure and ground state.", "The gap in r²SCAN+rVV10 is typically 20 to 30% too narrow, by our tests."], "caution": "Some of these results are doubtful; see the notes after them.", "values": {"lines_allowed_by_symmetry": 13, "strongest_line_cm-1": 134, "strongest_line_percent_of_area": 56, "strongest_line_efficiency_1e-9_per_cm_per_sr": 2000, "total_efficiency_1e-9_per_cm_per_sr": 3600, "lines": [{"frequency_cm-1": 81, "symmetry": "E", "area_percent_of_strongest": 22, "kinetic_energy_and_motion": "Se 76%, Ga 16%"}, {"frequency_cm-1": 104, "symmetry": "B", "area_percent_of_strongest": 6, "kinetic_energy_and_motion": "Se 55%, Ga 27%, Mg 18%"}, {"frequency_cm-1": 108, "symmetry": "E", "area_percent_of_strongest": 14, "kinetic_energy_and_motion": "Se 57%, Ga 39%"}, {"frequency_cm-1": 122, "symmetry": "B", "area_percent_of_strongest": 5, "kinetic_energy_and_motion": "Se 62%, Ga 37%"}, {"frequency_cm-1": 134, "symmetry": "A", "area_percent_of_strongest": 100, "kinetic_energy_and_motion": "Se 100%"}, {"frequency_cm-1": 181, "symmetry": "A", "area_percent_of_strongest": 23, "kinetic_energy_and_motion": "Se 100%"}, {"frequency_cm-1": 205, "symmetry": "A", "area_percent_of_strongest": "<1", "kinetic_energy_and_motion": "Se 100%; stretches Ga–Se"}, {"frequency_cm-1": 222, "symmetry": "B", "area_percent_of_strongest": 4, "kinetic_energy_and_motion": "Se 54%, Ga 46%; stretches Ga–Se"}, {"frequency_cm-1": 238, "symmetry": "E", "area_percent_of_strongest": 3, "kinetic_energy_and_motion": "Ga 51%, Se 48%; stretches Ga–Se"}, {"frequency_cm-1": 251, "symmetry": "E", "area_percent_of_strongest": 1, "kinetic_energy_and_motion": "Ga 64%, Se 36%; stretches Ga–Se"}, {"frequency_cm-1": 255, "symmetry": "B", "area_percent_of_strongest": 1, "kinetic_energy_and_motion": "Ga 55%, Se 45%; stretches Ga–Se"}, {"frequency_cm-1": 278, "symmetry": "E", "area_percent_of_strongest": 1, "kinetic_energy_and_motion": "Mg 82%, Se 18%; stretches Mg–Se"}, {"frequency_cm-1": 291, "symmetry": "B", "area_percent_of_strongest": "<1", "kinetic_energy_and_motion": "Mg 76%, Se 19%; stretches Mg–Se"}], "optical_modes_by_where_symmetry_allows_them": {"Raman": "3A", "Raman and infrared": "5B + 5E"}, "mean_electronic_permittivity": 5.91}, "structure": {"cell": {"a": 5.719, "c": 10.741}, "sites": [["Mg", "2a", 0, 0, 0], ["Ga", "2b", 0, 0, 0.5], ["Ga", "2c", 0, 0.5, 0.25], ["Se", "8g", 0.2308, 0.2445, 0.6357]], "relaxed_in": "r²SCAN+rVV10", "starting_structure": "a calculated one, made by putting other elements into a structure from the Materials Project or the Crystallography Open Database and relaxing it with the learned potential PET-OMat"}, "ground_state": {"method": "r²SCAN+rVV10", "program": "dft", "energy_above_hull_meV_per_atom": 0, "magnetic_order": "none"}, "notes_on_the_results": {"notes": ["In the vibration at 134 cm⁻¹, with the largest move of an atom taken as 0.1 Å, the first-order changes of length include +0.02 to +0.04 Å for Ga–Se (2.41 to 2.42 Å long) and +0.05 Å for Mg–Se (2.57 Å long).", "With a least direct gap of only 2.51 eV in r²SCAN+rVV10, the Raman strengths are rough, and in our test a gap of 1.2 eV gave ZnO the wrong strongest line. They grow fast as a gap narrows, so any error in the gap shows in them, and a laser of 2.33 eV that is near the real gap, or above it, gives other strengths, by resonance.", "Polar modes are given at their transverse frequencies, with only the Raman area that is scattered within about 15 cm⁻¹ of those. Their longitudinal and oblique waves scatter at other frequencies, up to 313 cm⁻¹, and are left out of the lines, the total and the shares.", "The remaining notes are on the crystal's structure and ground state.", "Learned potentials relaxed some other structures of this formula and put them higher, and DFT didn't calculate them, so one may still be lower."]}, "run_times": {"this_property": ["r²SCAN+rVV10 finite-difference Γ-point phonons with their ground state (7 atoms, 5×5×5 k-mesh): 43 s on 16 vCPUs (AMD EPYC).", "r²SCAN DFPT permittivity and Born charges with their ground state (7 atoms, 5×5×5 k-mesh, further k-points of its own for the field's response): 78 s on 4 vCPUs (Intel Xeon Platinum 8488C).", "r²SCAN DFPT Raman tensors and χ⁽²⁾ with their ground state (7 atoms, 4×4×4 k-mesh, 9×9×9 k-mesh for the density and further k-points of its own for the field's response): 2.6 min on 16 vCPUs (AMD EPYC).", "Together these used 58 vCPU-minutes."]}}